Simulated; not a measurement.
{"formula": "NdCu3Ru4O12", "space_group": "Im-3", "property": "Mössbauer parameters", "of": {"nucleus": "99Ru"}, "method": {"name": "r²SCAN", "program": "our DFT code", "known_error": "In our tests its isomer shifts missed 11 measured ones by 0.06 mm/s on average, of a range of 1.9."}, "notes": ["The parameters are for atoms at rest. Velocities are for the γ ray of 89.4 keV. They are calculated without the U, on the structure and in the magnetic order that r²SCAN+U gave. The coupling is eQVzz, for the excited level's tabulated quadrupole moment Q of +231 mb (Stone, IAEA, INDC(NDS)-0833, 2021).", "The hyperfine field rests on the calculated magnetic order, leaves out its orbital and dipolar parts, which can be as large, and isn't given as a value. In our tests on two oxides, with parallel spins, it was 0.9 and 2.9 times the measured one.", "The isomer shift is against Ru metal, from the density at the nucleus by a straight line that is fitted to the measured shifts of 11 sites. Four of those are complex ions, which we calculated in salts of our own choice. We haven't compared this nucleus's calculated couplings with measured ones. Any hyperfine field from the 4f moments of Nd is left out.", "The gradients are those of the magnetic state, whose order, uneven filling of the orbitals or slight distortion can give a site a gradient or an asymmetry that the structure's symmetry forbids.", "The gradient at Ru depends on how its open d shell is filled, which spin–orbit coupling, left out here, can change. In our tests on four salts of Fe with nearly degenerate d orbitals, the splittings were mostly 1.6 to 3 times too large.", "Where the asymmetry is near 1, the signs and Vzz's axis say little.", "The remaining notes are on the crystal's structure and ground state.", "Nd is calculated as trivalent, with its 4f electrons held in the core, so their moment and levels are left out. Its PAW file is pslibrary's, regenerated with an added f projector that was set by agreement with VASP.", "r²SCAN+U can choose the wrong magnetic order, or give one to a crystal that really has none."], "caution": "The crystal's structure or ground state is in some doubt; see the notes after the results.", "structure": {"cell": {"a": 7.482}, "sites": [["Nd", "2a", 0, 0, 0], ["Cu", "6b", 0, 0.5, 0.5], ["Ru", "8c", 0.25, 0.25, 0.25], ["O", "24g", 0, 0.1743, 0.3035]], "relaxed_in": "r²SCAN+U (U = 3 eV on Cu)", "starting_structure": "a measured one from the Crystallography Open Database"}, "values": {"sites": {"Ru": {"isomer_shift_mm_per_s": -0.36, "quadrupole_coupling_mm_per_s": 0.28, "Vzz_1e21_V_per_m2": 3.64, "asymmetry": 0.99, "contact_hyperfine_field_T": null}}}, "ground_state": {"method": "r²SCAN+U", "program": "our DFT code", "energy_above_hull_meV_per_atom": 22, "magnetic_order_without_4f_moments": "ferrimagnetic", "kind_of_order_is_decided_in_this_method": false}, "notes_on_the_results": {"notes": ["At Ru the asymmetry is so near 1 that the quadrupole coupling and Vzz have no sign.", "At Ru the calculation gives a contact hyperfine field of −22.7 T, counted as positive along the crystal's net spin moment.", "By Löwdin's projections, Ru's d orbitals hold 6.30 electrons, and dxy + dx²−y² − (dxz + dyz)/2 − dz² is −0.10, with z along the axis of Vzz. These counts move charge from anions to cations, so they compare only between sites with like neighbours, and to about 0.03 electron. A positive imbalance makes Vzz more positive, but uneven p orbitals, which aren't counted, often outweigh it.", "The remaining notes are on the crystal's structure and ground state.", "The magnetic order is undecided, since the lowest states are too close to rank with confidence.", "The electrons with a U may settle in several states, and this is the lowest that a search found in this cell.", "The crystal comes out as a metal with its U, which suits insulators: a U favours moments, and an order of charges or orbitals that would open a gap can be missed.", "The ground state leaves out spin–orbit coupling, which is strong on Ru, and can change or remove the moments, and with them the order and any gap."]}, "run_times": {"this_property": ["Our DFT code, r²SCAN single point (20 atoms, 45 k-points, spin-polarised): 29 s on 4 vCPUs (AMD EPYC).", "Our DFT code, r²SCAN single point, 2 runs (20 atoms, 500 k-points, spin-polarised): 58 to 69 s each on 16 vCPUs (AMD EPYC).", "Our DFT code, r²SCAN single point with electric field gradients, 2 runs (20 atoms, spin-polarised): 47 s (500 k-points) and 69 s (864 k-points) on 16 vCPUs (AMD EPYC).", "Together these used 67 vCPU-minutes."]}}